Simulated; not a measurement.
{"formula": "Rb2LiCrBr6", "space_group": "P-3m1", "property": "Bader charges", "method": {"name": "r²SCAN+U+rVV10 (U = 1 eV on Cr), with Bader's analysis of the density", "program": "our DFT code", "known_error": "In our tests on over 100 crystals, our DFT code's and VASP's mean charges of an element differed by 0.01 e in the median, and by about 0.3 e at most, in perchlorates, where our DFT code's match a calculation with all the electrons."}, "notes": ["A Bader charge is not an oxidation state: in a salt it's usually smaller, and in an alloy it also counts how the atoms share the space.", "Our own script averages the atoms' charges, and gives any maximum of the density on a bond between two like atoms of a non-metal or metalloid to those atoms.", "The remaining notes are on the crystal's structure and ground state.", "In our tests on five chlorides and bromides, the gap in r²SCAN with a U was up to 1.5 eV too narrow.", "r²SCAN+U+rVV10 can choose the wrong magnetic order, or give one to a crystal that really has none."], "values": {"mean_charges_e": {"Rb": 0.87, "Li": 0.9, "Cr": 1.49, "Br": -0.69}, "mean_basin_volumes_Å3": {"Rb": 29.1, "Li": 3.6, "Cr": 10.1, "Br": 36.3}}, "structure": {"cell": {"a": 7.294, "c": 6.29}, "sites": [["Rb", "2d", "1/3", "2/3", 0.2646], ["Li", "1a", 0, 0, 0], ["Cr", "1b", 0, 0, 0.5], ["Br", "6i", 0.1626, 0.8374, 0.733]], "relaxed_in": "r²SCAN+U+rVV10 (U = 1 eV on Cr)", "starting_structure": "a calculated one, made by putting other elements into a structure from the Materials Project or the Crystallography Open Database and relaxing it with the learned potential PET-OMat"}, "ground_state": {"method": "r²SCAN+U+rVV10", "program": "our DFT code", "energy_above_hull_meV_per_atom": 0, "magnetic_order": "antiferromagnetic"}, "run_times": {"this_property": ["Our DFT code, r²SCAN+U+rVV10 single point with Bader charges (20 atoms, 108 k-points, spin-polarised): 64 s on 16 vCPUs (Intel Xeon)."]}}